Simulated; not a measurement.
{"formula": "Li2MnCrO4", "space_group": "C2/c", "property": "magnetic ground state among collinear orders", "method": {"name": "r²SCAN+U (U = 1.7 eV on Mn and 1 eV on Cr)", "program": "dft", "known_error": "On oxides and halides with a U in our tests, it told rightly whether a magnet has a net moment or is an antiferromagnet in 158 of 184, missed measured ordered moments by 0.3 μB on average, and gave an order to 10 of 11 that really have none. Its competing phases and elements may have used any of our builds. Put on one zero, their energies agreed within 0.13 meV per atom in nine of ten, but about one magnetic run in fifty ended in another state."}, "notes": ["The moments are spins alone, and a site's is that within a sphere whose radius is about 0.4 of its atom's shortest bond.", "A label such as O1 counts that element's sites, in the structure's order.", "In our tests on oxides, the gap in r²SCAN with a U missed measured ones by 0.5 eV on average, and was about as often too wide as too narrow."], "caution": "Some of these results are doubtful; see the notes after them.", "values": {"magnetic_order": "antiferromagnetic", "kind_of_order_is_decided_in_this_method": true, "net_moment_μB_per_formula_unit": 0.0, "site_moments_μB": {"Mn": [3.32, -3.32], "Cr": [2.41, -2.41], "O1": [0.07, -0.07]}, "list_of_orders": [{"order": "the ground state's order (spins opposed in all of the Cr–Mn pairs at 2.88 Å and all of the Cr–Cr pairs at 2.96 Å)", "energy_meV_per_magnetic_atom": -46}, {"order": "spins opposed in all of the Cr–Mn pairs at 2.88 Å and half of the Cr–Cr pairs at 2.96 Å", "energy_meV_per_magnetic_atom": -36}, {"order": "spins opposed in half of the Cr–Mn pairs at 2.88 Å and all of the Cr–Cr pairs at 2.96 Å", "energy_meV_per_magnetic_atom": -29}, {"order": "Cr opposed to Mn (spins opposed in all of the Cr–Mn pairs at 2.88 Å and none of the Cr–Cr pairs at 2.96 Å)", "energy_meV_per_magnetic_atom": -27}, {"order": "parallel spins", "energy_meV_per_magnetic_atom": 0}]}, "structure": {"cell": {"a": 8.075, "b": 8.17, "c": 5.869, "beta": 132.33}, "sites": [["Li", "4a", 0, 0, 0], ["Li", "4c", 0.25, 0.25, 0], ["Mn", "4d", 0.25, 0.25, 0.5], ["Cr", "4b", 0, 0.5, 0], ["O", "8f", 0.0197, 0.2567, 0.5135], ["O", "8f", 0.2292, 0.4897, 0.4643]], "relaxed_in": "r²SCAN+U (U = 1.7 eV on Mn and 1 eV on Cr)", "starting_structure": "a calculated one from the Materials Project"}, "ground_state": {"method": "r²SCAN+U", "program": "dft", "energy_above_hull_meV_per_atom": 18}, "notes_on_the_results": {"notes": ["By their coarse meshes of k-points, the list's energies can be several meV off.", "Spins are opposed in all of the Cr–Mn pairs at 2.87 Å and in all of the Cr–Cr pairs at 2.93 Å.", "This is the lowest state found from 14 collinear starts. The list's distances and energies, per Mn or Cr atom, are from rougher runs with fewer k-points, on the structure relaxed from parallel spins. With the two compared states relaxed and with the full k-points, this state lies 48 meV per Mn or Cr atom below parallel spins. The list leaves out further states, from −24 up.", "The electrons with a U may settle in several states, and this is the lowest that a search found in this cell."]}}